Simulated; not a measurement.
{"formula": "CaHfIr2Al", "space_group": "I-4m2", "property": "relaxed structure and formation energy", "method": {"name": "r²SCAN", "program": "our DFT code", "known_error": "On alloys and other crystals with few anions or none in our tests, it missed measured formation enthalpies by 0.05 eV per atom and volumes by 1.5% on average. Its competing phases and elements may have used any of our builds. Put on one zero, their energies agreed within 0.13 meV per atom in nine of ten, but about one magnetic run in fifty ended in another state."}, "notes": ["A learned potential took the relaxation's first steps, and DFT finished it. No distortion of lower symmetry was looked for, except any that an order of spins or orbitals brings, so the crystal may be unstable against one.", "The values with spin–orbit coupling rest on a further run, with no atom moved. All the others leave it out. In our tests on six compounds, our DFT code and VASP differed by 0.01 eV per atom on average in the coupling's effect on the formation energy.", "The hull is built from a list of measured and predicted phases of these elements, in the same method. Most of those were relaxed by a learned potential and then loosely by DFT, which in a few left the potential's cell as it was.", "In our tests the cohesive energies of 22 transition metals missed by 0.4 eV per atom on average, and a compound carries its elements' errors in proportion.", "The states at the Fermi level are averaged over about 0.1 eV.", "The formation energy is relative to fcc Ca, hcp Hf, fcc Ir and fcc Al.", "Our list of phases has no other structure of this formula, so none was compared."], "structure": {"cell": {"a": 4.192, "c": 11.362}, "sites": [["Ca", "2a", 0, 0, 0], ["Hf", "2c", 0, 0.5, 0.25], ["Ir", "4e", 0, 0, 0.3872], ["Al", "2d", 0, 0.5, 0.75]], "relaxed_in": "r²SCAN", "before_relaxation": {"source": "a calculated one from the Alexandria database", "space_group": "I-4m2", "cell": {"a": 4.213, "c": 11.444}, "sites": [["Ca", "2a", 0, 0, 0], ["Hf", "2c", 0, 0.5, 0.25], ["Ir", "4e", 0, 0, 0.3868], ["Al", "2d", 0, 0.5, 0.75]]}}, "values": {"formation_energy_eV_per_atom": -0.84, "energy_above_hull_meV_per_atom": 31, "cohesive_energy_eV_per_atom": 6.1, "band_gap_eV": 0.0, "states_at_fermi_level_per_eV_per_atom": 0.45, "unenhanced_sommerfeld_coefficient_mJ_per_K2_per_mol_of_atoms": 1.07, "density_g_per_cm3": 10.48, "volume_Å3_per_atom": 19.96, "magnetic_order": "none", "formation_energy_with_spin_orbit_eV_per_atom": -0.827, "band_gap_with_spin_orbit_eV": 0.0, "states_at_fermi_level_with_spin_orbit_per_eV_per_atom": 0.49, "dimensions_of_bonding": 3, "is_polar": false, "nearest_neighbours_Å": {"Ir–Ir": 2.56, "Hf–Ir": 2.61, "Ir–Al": 2.61, "Ca–Ir": 3.23}, "neighbours": {"Ca": "8 Ir at 3.23 Å, 4 Hf at 3.53 Å and 4 Al at 3.53 Å", "Hf": "4 Ir at 2.61 Å, 4 Al at 2.96 Å and 4 Ca at 3.53 Å [distorted cuboctahedron]", "Ir": "1 Ir at 2.56 Å, 2 Hf at 2.61 Å, 2 Al at 2.61 Å and 4 Ca at 3.23 Å", "Al": "4 Ir at 2.61 Å, 4 Hf at 2.96 Å and 4 Ca at 3.53 Å [distorted cuboctahedron]"}, "lowest_mixture_of_other_formulas": [{"formula": "CaIrAl", "space_group": "P4/nmm", "share_of_atoms": 0.6, "formation_energy_eV_per_atom": -0.751, "structure_is_from": "our own calculations"}, {"formula": "HfIr", "space_group": "Cmcm", "share_of_atoms": 0.4, "formation_energy_eV_per_atom": -1.053, "structure_is_by_analogy": true}], "energy_above_that_mixture_meV_per_atom": 31}, "notes_on_the_results": {"notes": ["No lower state came from starting with parallel spins."]}, "run_times": {"relaxation_and_ground_state": ["The learned potential PET-MAD, first guess at the structure, which DFT may not use (5 atoms): 12 s on 4 vCPUs (AMD EPYC).", "Our DFT code, r²SCAN single point, 5 runs (5 atoms): from 7 s (400 k-points, spin-polarised, light settings) to 15 s (864 k-points) on 4 vCPUs (AMD EPYC), summing to 55 s.", "Our DFT code, r²SCAN relaxation, 2 runs (5 atoms): 12 s (864 k-points, 4 steps) and 17 s (400 k-points, 5 steps) on 4 vCPUs (AMD EPYC).", "Our DFT code, r²SCAN single point with band energies (5 atoms, 512 k-points, bands at 187 k-points): 19 s on 4 vCPUs (AMD EPYC).", "Our DFT code, r²SCAN single point with density of states (5 atoms, 243 k-points, 1,944-point k-mesh for the density of states): 15 s on 4 vCPUs (AMD EPYC).", "Our DFT code, r²SCAN+SOC single point with density of states (5 atoms, 243 k-points, 1,944-point k-mesh for the density of states): 19 s on 16 vCPUs (AMD EPYC).", "Together these used 14 vCPU-minutes."]}}